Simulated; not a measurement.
{"formula": "K2Sr3Br8", "space_group": "C2/m", "property": "spin–orbit splittings at the band edges", "method": {"name": "r²SCAN with spin–orbit coupling", "program": "dft", "known_error": "In our tests on 11 semiconductors with no atom heavier than tellurium, r²SCAN's split-off energies were typically 5% under the measured ones (in Carrier and Wei, arXiv:cond-mat/0403409), while its gaps are usually too narrow, and its spin splittings have had only one test against measurement (Sakano et al., arXiv:1205.3005)."}, "notes": ["The bands, and so the gap, were made self-consistent with spin–orbit coupling, with no atom moved.", "The crystal has an inversion, which with time reversal keeps every level twofold, so no band's spins are split.", "Coordinates of k are in the reciprocal axes of the conventional cell.", "The remaining notes are on the crystal's structure and ground state.", "The gap of a halide in r²SCAN+rVV10 is typically 25 to 35% too narrow, by our tests."], "structure": {"cell": {"a": 15.925, "b": 9.008, "c": 7.634, "beta": 109.78}, "sites": [["K", "4i", 0.2693, 0, 0.8445], ["Sr", "2a", 0, 0, 0], ["Sr", "4h", 0, 0.2606, 0.5], ["Br", "4i", 0.1087, 0, 0.4165], ["Br", "4i", 0.3823, 0, 0.561], ["Br", "8j", 0.1157, 0.229, 0.9044]], "relaxed_in": "r²SCAN+rVV10", "starting_structure": "a calculated one from the Alexandria database"}, "values": {"r²SCAN_gap_without_the_coupling_eV": 5.22, "r²SCAN_gap_with_the_coupling_eV": 5.15, "valence_top_at": "near k = (0.12, 0.34, −0.22)", "conduction_bottom_at": "Γ", "valence_spin_splitting_meV": 0, "valence_spin_splitting_coefficient_α_eV_Å": 0, "conduction_spin_splitting_meV": 0, "conduction_spin_splitting_coefficient_α_eV_Å": 0}, "ground_state": {"method": "r²SCAN+rVV10", "program": "dft", "energy_above_hull_meV_per_atom": 66, "magnetic_order": "none"}, "notes_on_the_results": {"notes": ["Without the coupling, neither edge is a threefold level that lies clear of the other bands, so no split-off energy is given."]}, "run_times": {"this_property": ["r²SCAN single point, 2 runs (13 atoms): 11 s (24 k-points) and 25 s (80 k-points) on 4 vCPUs (Intel Xeon).", "r²SCAN single point with band energies, 2 runs (13 atoms, 24 k-points): 10 s (bands at 36 k-points) and 13 s (bands at 65 k-points) on 16 vCPUs (Intel Xeon).", "r²SCAN+SOC single point with band energies (13 atoms, 24 k-points, with a search for the band edges over many further k-points): 32 s on 16 vCPUs (Intel Xeon).", "Together these used 17 vCPU-minutes."]}}